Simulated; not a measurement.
{"formula": "TlFe(SeO4)2", "space_group": "R-3", "property": "Bader charges", "method": {"name": "r²SCAN+U (U = 2.5 eV on Fe), with Bader's analysis of the density", "program": "our DFT code", "known_error": "In our tests on over 100 crystals, our DFT code's and VASP's mean charges of an element differed by 0.01 e in the median, and by about 0.3 e at most, in perchlorates, where our DFT code's match a calculation with all the electrons."}, "notes": ["A Bader charge is not an oxidation state: in a salt it's usually smaller, and in an alloy it also counts how the atoms share the space.", "Our own script averages the atoms' charges, and gives any maximum of the density on a bond between two like atoms of a non-metal or metalloid to those atoms.", "The values leave out spin–orbit coupling.", "The remaining notes are on the crystal's structure and ground state.", "In our tests on oxides, the gap in r²SCAN with a U missed measured ones by 0.5 eV on average, and was about as often too wide as too narrow.", "r²SCAN+U can choose the wrong magnetic order, or give one to a crystal that really has none."], "caution": "The crystal's structure or ground state is in some doubt; see the notes after the results.", "structure": {"cell": {"a": 4.992, "c": 25.297}, "sites": [["Tl", "3a", 0, 0, 0], ["Fe", "3b", 0, 0, 0.5], ["Se", "6c", 0, 0, 0.235], ["O", "6c", 0, 0, 0.2991], ["O", "18f", 0.007, 0.3678, 0.8803]], "relaxed_in": "r²SCAN+U (U = 2.5 eV on Fe)", "starting_structure": "a calculated one from the Alexandria database"}, "values": {"mean_charges_e": {"Tl": 0.87, "Fe": 2.05, "Se": 2.99, "O": -1.11}, "mean_basin_volumes_Å3": {"Tl": 31.4, "Fe": 7.5, "Se": 8.2, "O": 15.6}}, "ground_state": {"method": "r²SCAN+U", "program": "our DFT code", "energy_above_hull_meV_per_atom": 0, "magnetic_order": "antiferromagnetic", "kind_of_order_is_decided_in_this_method": false}, "notes_on_the_results": {"notes": ["The remaining notes are on the crystal's structure and ground state.", "The magnetic order is undecided, since the lowest states are too close to rank with confidence.", "The gap depends on the order: in r²SCAN+U and on the same k-points, another state, with a net moment of 5.0 μB per formula unit, has a gap that is 0.09 eV narrower."]}, "run_times": {"this_property": ["Our DFT code, r²SCAN+U single point with Bader charges (24 atoms, 128 k-points, spin-polarised): 1.9 min on 16 vCPUs (Intel Xeon)."]}}